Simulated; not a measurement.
{"formula": "LiY2IrO6", "space_group": "P2_1/c", "property": "relaxed structure and formation energy", "method": {"name": "r²SCAN", "program": "Our DFT code, and our DFT code for spin–orbit coupling, in r²SCAN's locally collinear form", "known_error": "On oxides and halides in our tests, it missed measured formation enthalpies by 0.07 eV per atom and volumes by 1% on average. Its competing phases and elements may have used any of our builds. Put on one zero, their energies agreed within 0.13 meV per atom in nine of ten, but about one magnetic run in fifty ended in another state."}, "notes": ["A learned potential took the relaxation's first steps, and DFT finished it. No distortion of lower symmetry was looked for, except any that an order of spins or orbitals brings, so the crystal may be unstable against one.", "The values with spin–orbit coupling rest on a further run, with no atom moved and the spins started along c. All the others leave it out. In our tests on six compounds, our DFT code and VASP differed by 0.01 eV per atom on average in the coupling's effect on the formation energy.", "The hull is built from a list of measured and predicted phases of these elements, in the same method. Most of those were relaxed by a learned potential and then loosely by DFT, which in a few left the potential's cell as it was.", "In our tests the cohesive energies of 22 transition metals missed by 0.4 eV per atom on average, and a compound carries its elements' errors in proportion.", "A label such as O1 counts that element's sites, in the structure's order.", "The formation energy is relative to bcc Li, hcp Y (ferromagnetic in r²SCAN, unlike the real metal; the moments lower that metal by about 40 meV per Y atom), fcc Ir and O₂ molecules.", "Our list of phases has no other structure of this formula, so none was compared.", "Its gap is called direct or indirect in the zone of the magnetic cell, which is twice as large as the crystal's primitive cell and folds its bands.", "The magnetic orders were compared without spin–orbit coupling, which is strong on Ir, and can change which is lowest.", "r²SCAN can choose the wrong magnetic order, or give one to a crystal that really has none."], "caution": "Some of these results are doubtful; see the notes after them.", "structure": {"cell": {"a": 5.26, "b": 5.653, "c": 9.079, "beta": 123.18}, "sites": [["Li", "2a", 0, 0, 0], ["Y", "4e", 0.2228, 0.0801, 0.7438], ["Ir", "2d", 0.5, 0, 0.5], ["O", "4e", 0.1334, 0.1847, 0.4428], ["O", "4e", 0.2718, 0.7097, 0.439], ["O", "4e", 0.369, 0.0428, 0.2507]], "relaxed_in": "r²SCAN", "before_relaxation": {"source": "a guess, made by putting other elements into another crystal's structure, and relaxing or resizing it with learned potentials", "space_group": "P2_1/c", "cell": {"a": 5.259, "b": 5.681, "c": 9.104, "beta": 123.89}, "sites": [["Li", "2a", 0, 0, 0], ["Y", "4e", 0.2225, 0.0814, 0.7472], ["Ir", "2d", 0.5, 0, 0.5], ["O", "4e", 0.1345, 0.1841, 0.4436], ["O", "4e", 0.2666, 0.7049, 0.4383], ["O", "4e", 0.3714, 0.0385, 0.2533]]}}, "values": {"formation_energy_eV_per_atom": -2.597, "energy_above_hull_meV_per_atom": 6, "cohesive_energy_eV_per_atom": 6.0, "band_gap_eV": 0.33, "gap_is_direct": true, "least_direct_gap_eV": 0.33, "density_g_per_cm3": 6.95, "volume_Å3_per_atom": 11.3, "magnetic_order": "antiferromagnetic", "kind_of_order_is_decided_in_this_method": true, "net_moment_μB_per_formula_unit": 0.0, "formation_energy_with_spin_orbit_eV_per_atom": -2.612, "band_gap_with_spin_orbit_eV": 0.39, "dimensions_of_bonding": 3, "is_polar": false, "nearest_neighbours_Å": {"Ir–O": 1.93, "Li–O": 2.04, "Y–O": 2.23}, "neighbours": {"Li": "6 O (2 at 2.04, 2 at 2.08 and 2 at 2.15 Å) [LiO₆ octahedron, angles 86 to 94°]", "Y": "8 O at 2.23 to 2.74 Å [1 more O at 3.22 Å]", "Ir": "6 O (2 at 1.93, 2 at 1.99 and 2 at 2.00 Å) [IrO₆ octahedron]", "O1": "1 Ir at 2.00 Å, 1 Li at 2.08 Å and 3 Y (1 at 2.27, 1 at 2.49 and 1 at 2.58 Å)", "O2": "1 Ir at 1.93 Å, 1 Li at 2.15 Å and 3 Y (1 at 2.32, 1 at 2.49 and 1 at 2.74 Å)", "O3": "1 Ir at 1.99 Å, 1 Li at 2.04 Å and 2 Y at 2.23 and 2.26 Å"}, "shortest_distances_of_other_pairs_Å": {"Li–Y": 3.01, "Y–Ir": 3.08, "Y–Y": 3.71, "Li–Ir": 3.8}, "lowest_mixture_of_other_formulas": [{"formula": "Y6IrO12", "space_group": "R-3", "share_of_atoms": 0.475, "formation_energy_eV_per_atom": -3.258, "structure_is_from": "Alexandria"}, {"formula": "Y2Ir2O7", "space_group": "Fd-3m", "share_of_atoms": 0.275, "formation_energy_eV_per_atom": -2.303, "structure_is_from": "the Materials Project"}, {"formula": "Li4IrO5", "space_group": "P-1", "share_of_atoms": 0.25, "formation_energy_eV_per_atom": -1.69, "structure_is_by_analogy": true}], "energy_above_that_mixture_meV_per_atom": 6}, "notes_on_the_results": {"notes": ["Through its 6 O, Li shares faces with 2 Y, edges with 4 Y, and corners with 2 Y and 6 Ir. Through its 8 O, Y shares faces with 1 Li and 1 Ir, edges with 2 Li, 4 Y and 2 Ir, and corners with 1 Li, 6 Y and 1 Ir. Through its 6 O, Ir shares faces with 2 Y, edges with 4 Y, and corners with 6 Li and 2 Y.", "The relaxed crystal is itself among the listed phases, one built by analogy with a form of LiSm₂IrO₆.", "Spin–orbit coupling changes the gap by at most a third, and on average narrows the direct gaps by under a third of the least one, so the bands are taken not to be inverted by it.", "Without a U, the gap in r²SCAN of a compound with moments on an open d shell can be several times too narrow.", "By the formula's charges, its Ir has four 5d electrons, and in an octahedron spin–orbit coupling usually leaves such an ion with no moment (J = 0). So the real crystal may well have no moments on Ir, and no order of them. In our tests K₂OsBr₆ and Ba₂YIrO₆ kept their moments even with the coupling, though both are really non-magnetic (Warzanowski et al., doi:10.1103/PhysRevB.108.125120, 2023; and Hammerath et al., arXiv:1707.06027, 2017).", "The two runs' gaps are 0.39 eV with the coupling and 0.34 eV without it. The gap with the coupling is given as it stands, so its difference from the ground state's own gap includes the change of PAW data. The spins' common axis was held where it started, and another may be lower in energy.", "With spin–orbit coupling, Ir's spin density can point many ways within each atom, and r²SCAN has no unique form for that. The run with it takes the locally collinear form, which follows the spin's direction at each point. The gap and Ir's spin can depend strongly on that choice, and on the code. The projected form, which is our DFT code's default and takes only the spin along one axis, tends to give narrower gaps, and the multicollinear form wider ones. None is known to be the most accurate. We haven't tested this form's energies or densities of states against another code."]}, "run_times": {"relaxation_and_ground_state": ["The learned potential PET-MAD, first guess at the structure, which DFT may not use (20 atoms): 14 s on 4 vCPUs (AMD EPYC).", "Our DFT code, r²SCAN single point, 2 runs (20 atoms): 10 s (120 k-points, light settings) and 11 s (48 k-points, spin-polarised) on 4 vCPUs (AMD EPYC).", "Our DFT code, r²SCAN single point, 16 runs (spin-polarised): from 5 s (20 atoms, 120 k-points, light settings) to 3.0 min (40 atoms, 240 k-points) on 16 vCPUs, summing to 9.3 min.", "Our DFT code, r²SCAN relaxation, 3 runs (spin-polarised): from 39 s (40 atoms, 48 k-points, 6 steps) to 2.1 min (40 atoms, 240 k-points, 5 steps) on 16 vCPUs, summing to 3.8 min.", "Our DFT code, r²SCAN single point with band energies, 3 runs (40 atoms, 240 k-points, spin-polarised): from 2.3 min (bands at 27 k-points) to 5.2 min (bands at 110 k-points) on 16 vCPUs, summing to 10 min.", "Our DFT code, r²SCAN single point with band energies (40 atoms, 36 k-points, bands at 12 k-points, spin-polarised): 38 s on 16 vCPUs (Intel Xeon).", "Our DFT code, r²SCAN+SOC single point with band energies (40 atoms, 36 k-points, bands at 12 k-points, with a search for the band edges over many further k-points): 4.6 min on 16 vCPUs (Intel Xeon).", "Together these used 7.6 vCPU-hours."]}}